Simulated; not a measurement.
{"material": "amorphous Si₅₆Li₂₉Y₁₅ oxide", "nominal_atomic_percent": {"Li": 11.65, "O": 59.84, "Si": 22.49, "Y": 6.02}, "how_its_cells_were_made": "The learned potential PET-MAD-S 1.6 cooled 6 melts of about 102 atoms (starting temperature 3800 to 4300 K) at 110 to 120 K/ps, with its pressure corrected to DFT's, to 45% of their starting temperature, and then to 300 K in a few ps. VASP, in r²SCAN+rVV10 without spin, then relaxed each glass's atoms and volume at 0 K. Springs kept the hot anions from pairing. So fast a quench leaves more disorder than a real glass has, and the composition may really crystallise or unmix.", "cell": "Number 2 of 6. One cell's values scatter about the glass's.", "atoms_in_the_cell": {"Li": 12, "O": 61, "Si": 23, "Y": 6}, "structure": {"method": "A learned potential's quench, last relaxed in r²SCAN+rVV10 by our DFT code.", "cubic_cell_side_angstrom": 10.835, "positions_angstrom": {"Li": [[0.59, 1.53, 3.68], [8.4, 7.12, 4.99], [8.53, 9.91, 10.33], [8.91, 0.89, 8.41], [1.05, 3.73, 9.56], [9.73, 1.46, 0.92], [2.07, 7.0, 9.35], [8.83, 1.29, 5.73], [7.85, 7.22, 10.78], [3.56, 10.35, 7.43], [0.96, 7.12, 4.15], [3.34, 1.91, 3.69]], "O": [[2.96, 9.26, 5.86], [2.82, 6.76, 4.71], [2.85, 3.57, 3.01], [10.37, 4.78, 1.0], [2.13, 0.82, 4.76], [5.55, 5.16, 9.51], [7.39, 0.66, 0.33], [9.92, 0.33, 10.21], [3.04, 0.96, 1.77], [1.27, 9.38, 3.86], [4.72, 7.38, 6.47], [7.19, 9.76, 2.44], [6.04, 2.89, 0.05], [4.97, 2.6, 4.24], [5.83, 7.12, 0.55], [8.96, 8.65, 9.04], [2.77, 9.14, 1.32], [10.15, 8.19, 5.15], [0.57, 5.29, 6.06], [0.22, 2.93, 4.87], [7.59, 4.13, 7.03], [0.25, 10.58, 7.93], [9.07, 4.81, 4.94], [7.86, 0.08, 7.1], [7.68, 2.21, 8.98], [3.81, 3.65, 6.51], [6.27, 0.37, 5.07], [4.65, 5.92, 2.8], [0.59, 8.1, 10.03], [3.71, 7.02, 10.04], [2.96, 1.25, 7.38], [9.51, 2.36, 7.16], [8.06, 7.41, 3.13], [5.12, 10.47, 1.18], [10.43, 7.09, 7.76], [1.96, 5.4, 1.39], [6.03, 7.63, 8.74], [3.84, 10.05, 3.51], [1.78, 2.87, 0.61], [2.12, 7.19, 7.2], [10.26, 0.0, 5.28], [9.41, 6.35, 10.19], [9.26, 4.21, 9.18], [5.49, 9.75, 7.22], [0.43, 0.88, 1.86], [1.62, 0.26, 10.48], [5.53, 1.57, 7.25], [4.16, 2.93, 9.05], [7.73, 5.24, 0.68], [7.6, 2.59, 4.84], [9.73, 9.61, 2.96], [8.92, 8.65, 0.83], [7.4, 8.03, 6.44], [0.71, 2.08, 8.86], [3.99, 4.25, 0.55], [6.51, 5.01, 4.65], [8.72, 2.97, 0.44], [1.27, 5.32, 8.73], [0.48, 7.32, 2.05], [0.32, 5.25, 3.5], [6.62, 1.42, 2.66]], "Si": [[9.08, 4.76, 10.77], [0.42, 0.58, 9.33], [5.28, 6.74, 9.88], [10.68, 4.47, 4.85], [1.68, 1.28, 0.94], [8.44, 8.75, 2.35], [7.64, 4.15, 5.4], [0.43, 5.73, 1.94], [2.57, 10.14, 4.54], [4.09, 2.4, 7.48], [10.08, 7.52, 9.34], [6.31, 0.26, 6.71], [0.88, 6.1, 7.42], [3.16, 7.6, 6.01], [6.29, 1.76, 4.22], [8.57, 3.3, 8.06], [10.54, 9.54, 4.37], [2.71, 3.93, 1.48], [7.47, 2.24, 10.59], [3.69, 10.31, 1.9], [5.99, 8.15, 7.18], [4.93, 3.8, 10.13], [6.57, 0.17, 1.66]], "Y": [[9.32, 9.17, 7.0], [0.87, 1.6, 6.64], [3.58, 7.06, 1.39], [6.71, 5.84, 2.42], [4.16, 4.68, 4.59], [0.38, 9.26, 1.02]]}}, "density": {"method": "The volume that VASP's r²SCAN+rVV10 gave after the learned potential's quench.", "known_error": "It was 4% from the measured density (root mean square) in 45 oxide glasses and dense films.", "g_per_cm3": 2.92}, "thermal_conductivity": {"method": "Calculated by the harmonic theory of Allen and Feldman, in r²SCAN+rVV10 without spin, by our plane-wave PAW DFT code. That relaxed the cell's atoms again at its volume, to 0.003 eV/Å, and found its force constants by perturbation theory, at 500 eV and Γ. They were interpolated to 4×4×4 wavevectors, with the long-ranged forces of the Born charges. A mode's diffusivity sums its couplings to the others by the heat flux, and we gave that sum's delta function a Gaussian's standard deviation of 1.4 meV, which is four spacings of the lower half of the modes. The modes have Bose–Einstein statistics, and the structure is frozen at every temperature. Anharmonicity, the long free paths of sound waves, any electrons' heat and a film's interfaces are left out.", "known_error": "It usually reads low, and it failed its check on films. For about 55 bulk oxide glasses at room temperature, it gave a median 0.8 of the measured value, and 0.65 to 1.1 for eight in ten. About a quarter of those were measured as diffusivities, which we multiplied by our own heat capacities. For 19 oxide and nitride films the median was 0.8 too, but that range was 0.5 to 1.6, and it predicted the changes between one laboratory's films no better than assuming none. In–Zn and In–Ga–Zn oxides read 0.45 to 0.75, and no oxide of Hf or Zr could be checked. Other temperatures are nearly unchecked, and the cold values can be much lower still, as Si₃N₄'s was at 100 K.", "at_300_k_w_per_m_k": 0.907, "along_x_y_and_z_at_300_k_w_per_m_k": [0.953, 0.798, 0.971], "by_temperature_w_per_m_k": {"100 K": 0.437, "150 K": 0.617, "200 K": 0.746, "250 K": 0.838, "300 K": 0.907, "400 K": 1.0, "500 K": 1.06, "600 K": 1.09}}, "dielectric_response": {"method": "Perturbation theory in r²SCAN+rVV10 by our DFT code, on a shifted 2×2×2 mesh, with the ions' part from the harmonic modes at Γ. One soft mode can dominate that part in a cell.", "known_error": "These weren't themselves checked against measurements. In 356 oxide cells both constants were a median 2% above those of a method in VASP, whose static constant erred by about 25% against measured oxides. That one was 1.6 to 1.8 times too high for five of nine films with much La or Zr, and only 0.4 to 0.6 of the four highest measured constants, those of Nb₂O₅, SrTa₂O₆, LaLuO₃ and a bismuth borate.", "electronic_dielectric_constant": 2.6, "static_dielectric_constant": 7.88, "mean_born_charges_e": {"Li": 1.05, "O": -1.76, "Si": 3.2, "Y": 3.55}}, "run_times": ["r²SCAN+rVV10 relaxation, perturbation theory with a field and Allen–Feldman sums in our DFT code (102 atoms): 616 s on 16 vCPUs (AMD EPYC)."]}